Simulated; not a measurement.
{"formula": "SnS", "space_group": "Cmcm", "property": "large polarons", "method": {"name": "r²SCAN+rVV10, by Fröhlich's model and Feynman's solution of it, from the band masses, the Born charges and the vibrations at Γ, with the response to a field in r²SCAN", "program": "dft", "known_error": "In our tests on six simple semiconductors and halides, the electrons' coupling lay within 20% of the value that follows from measurements in five (listed by Devreese, arXiv:cond-mat/0004497) and was half of it in CuCl (whose measured phonon we took from memory), and holes, edges of d or f bands and compounds of Pb, Bi or Po weren't tested."}, "notes": ["The values leave out spin–orbit coupling."], "caution": "Some of these results are doubtful; see the notes after them.", "values": {"electron_frohlich_coupling": null, "electron_polaron_binding_meV": null, "electron_polaron_mass_m_e": null, "hole_frohlich_coupling": null, "hole_polaron_binding_meV": null, "hole_polaron_mass_m_e": null, "mean_longitudinal_polar_phonon_meV": null}, "structure": {"cell": {"a": 3.718, "b": 11.409, "c": 5.657}, "sites": [["Sn", "4c", 0, 0.1469, 0.25], ["S", "4c", 0, 0.8034, 0.25]], "relaxed_in": "r²SCAN+rVV10", "starting_structure": "a calculated one from the Materials Project"}, "ground_state": {"method": "r²SCAN+rVV10", "program": "dft", "energy_above_hull_meV_per_atom": 112, "magnetic_order": "none"}, "notes_on_the_results": {"notes": ["A vibration at Γ is imaginary, at 50i cm⁻¹, so the crystal would distort. That vibration's kinetic energy is 79% S and 21% Sn. The model can't be solved with that vibration. ε∞, which doesn't depend on the vibrations, is 7.40.", "The remaining notes are on the crystal's structure and ground state.", "The crystal lies 112 meV per atom above another structure of this formula, a measured one (COD 8104281) in space group Pnma.", "At its size, the gap in r²SCAN+rVV10 is typically 20 to 40% too narrow, by our tests, and can be under half the real one."]}, "run_times": {"this_property": ["r²SCAN+rVV10 finite-difference Γ-point phonons with their ground state (4 atoms, 192 k-points): 12 s on 16 vCPUs (AMD EPYC).", "r²SCAN DFPT permittivity and Born charges with their ground state (4 atoms, 192 k-points, further k-points of its own for the field's response): 78 s on 4 vCPUs (Intel Xeon).", "r²SCAN+rVV10 single point with band energies, 4 runs (4 atoms, 192 k-points): from 6 s (bands at 1 k-point) to 11 s (bands at 99 k-points) on 4 vCPUs (Intel Xeon), summing to 34 s.", "Together these used 11 vCPU-minutes."]}}